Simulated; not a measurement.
{"formula": "Li6Hf2O7", "space_group": "C2/c", "property": "spin–orbit splittings at the band edges", "method": {"name": "r²SCAN with spin–orbit coupling", "program": "dft", "known_error": "In our tests on 11 semiconductors with no atom heavier than tellurium, r²SCAN's split-off energies were typically 5% under the measured ones (in Carrier and Wei, arXiv:cond-mat/0403409), while its gaps are usually too narrow, and its spin splittings have had only one test against measurement (Sakano et al., arXiv:1205.3005)."}, "notes": ["The bands, and so the gap, were made self-consistent with spin–orbit coupling, with no atom moved.", "The crystal has an inversion, which with time reversal keeps every level twofold, so no band's spins are split.", "The remaining notes are on the crystal's structure and ground state.", "The gap in r²SCAN is typically 20 to 30% too narrow, by our tests."], "values": {"r²SCAN_gap_without_the_coupling_eV": 4.83, "r²SCAN_gap_with_the_coupling_eV": 4.81, "valence_top_at": "Γ", "conduction_bottom_at": "Γ", "valence_spin_splitting_meV": 0, "valence_spin_splitting_coefficient_α_eV_Å": 0, "conduction_spin_splitting_meV": 0, "conduction_spin_splitting_coefficient_α_eV_Å": 0}, "structure": {"cell": {"a": 10.366, "b": 5.948, "c": 10.122, "beta": 100.31}, "sites": [["Li", "8f", 0.0613, 0.1439, 0.0849], ["Li", "8f", 0.0663, 0.4006, 0.6022], ["Li", "8f", 0.2064, 0.1298, 0.8949], ["Hf", "8f", 0.1835, 0.3782, 0.3647], ["O", "4e", 0, 0.3481, 0.25], ["O", "8f", 0.1217, 0.3776, 0.9782], ["O", "8f", 0.133, 0.1323, 0.5021], ["O", "8f", 0.2486, 0.387, 0.7446]], "relaxed_in": "r²SCAN", "starting_structure": "a calculated one from the Materials Project"}, "ground_state": {"method": "r²SCAN", "program": "dft", "energy_above_hull_meV_per_atom": 0, "magnetic_order": "none"}, "notes_on_the_results": {"notes": ["Without the coupling, neither edge is a threefold level that lies clear of the other bands, so no split-off energy is given."]}, "run_times": {"this_property": ["r²SCAN+SOC single point with band energies (30 atoms, 36 k-points, with a search for the band edges over many further k-points): 37 s on 16 vCPUs (Intel Xeon)."]}}